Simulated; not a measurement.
{"formula": "CuScF5", "space_group": "C2/c", "property": "magnetic ordering temperature, exchange couplings and magnons", "method": {"name": "r²SCAN+U (U = 3 eV on Cu) fit to collinear orders' energies, with a classical Monte Carlo", "program": "The DFT code and UppASD 6.0.2", "known_error": "Our tests had too few crystals with such spins to give its error."}, "notes": ["These values belong to the calculated collinear order, which may well not be the real one, and another order would have others.", "The couplings are from the energies of collinear orders, with the relaxed crystal held. 20 runs were made, in cells of up to 28 atoms. The k-meshes have 30 to 60 points.", "The Curie–Weiss temperature is much rougher than an ordering temperature, and can have the wrong sign where couplings compete.", "With the same couplings, quantum spins S would have mean-field and Curie–Weiss temperatures (S + 1)/S times as large as these classical ones.", "With a U the couplings and magnons may still be too strong. Classical spins order too low, which can hide that in the temperature.", "The remaining notes are on the crystal's structure and ground state.", "In our tests on five chlorides and bromides, the gap in r²SCAN with a U was up to 1.5 eV too narrow. We have tested no fluoride, whose gap may be several eV too narrow.", "r²SCAN+U can choose the wrong magnetic order, or give one to a crystal that really has none."], "caution": "Some of these results are doubtful; see the notes after them.", "values": {"neel_temperature_K": null}, "structure": {"cell": {"a": 8.271, "b": 6.876, "c": 6.804, "beta": 111.9}, "sites": [["Cu", "4a", 0, 0, 0], ["Sc", "4e", 0, 0.4458, 0.25], ["F", "4e", 0, 0.1321, 0.25], ["F", "8f", 0.0148, 0.3317, 0.9582], ["F", "8f", 0.2405, 0.0474, 0.6347]], "relaxed_in": "r²SCAN+U (U = 3 eV on Cu)", "starting_structure": "a calculated one from the Alexandria database"}, "ground_state": {"method": "r²SCAN+U", "program": "dft", "energy_above_hull_meV_per_atom": 31, "magnetic_order": "antiferromagnetic"}, "notes_on_the_results": {"notes": ["Without a U, this fit gave KCuF₃ five times its measured temperature, so with spins on Cu none of the figures below is given as a value.", "They are fitted to E = −Σ J e·e over pairs of unit vectors, so a positive J favours parallel spins. There are 7 couplings, out to 7.4 Å, which take in those of longer bonds. Of the couplings, 6 are too small to tell from none, and taken as none. The fit has no separate term for 2 bonds within that reach, the shortest at 7.14 Å, so their couplings are either missing or taken in by others. The fit misses the energies by 0.28 meV per spin, where those energies span 6.1 meV per spin. So large a misfit could hide weak couplings that matter, so the results are rough. The spins are Cu 1.0 μB, by the orders' net moments.", "The chief couplings in meV, each with the first atom's number of such neighbours and how their spins lie: Cu–Cu −2.87 (2 at 3.40 Å, opposed).", "All of one atom's couplings add up to: Cu +5.73 meV. In such a sum each counts as positive where it favours this order. In the model, parallel spins lie 5.7 meV per spin above this order, with the structure held.", "In the model this order is stable against every small turn, so no spiral, canting or other order lies lower.", "In a classical Monte Carlo (UppASD) it orders at 0.75 K, against 22 K in mean field. Its couplings of over a twentieth of the strongest join the spins only into chains. The Monte Carlo's figure then rests on what little holds the order together, and on the shape of the sample that was simulated, so it isn't given as a value. Whether and where the real crystal orders would also depend on quantum fluctuations and on the anisotropy, which is left out. The Curie–Weiss temperature is −22 K for these classical spins.", "Magnons, by UppASD's linear spin-wave theory without anisotropy: their band is 11 meV wide, and long waves travel at 5.9 km/s in the fastest direction. The long waves' speed in the slowest direction couldn't be settled."]}, "run_times": {"this_property": ["r²SCAN+U single point, 2 runs (14 atoms, 60 k-points, spin-polarised): 23 to 30 s each on 4 vCPUs (AMD EPYC).", "r²SCAN+U single point, 18 runs (28 atoms, spin-polarised): from 11 s (30 k-points) to 27 s (32 k-points) on 16 vCPUs (AMD EPYC), summing to 5.0 min.", "UppASD, classical Heisenberg Monte Carlo temperature scan with the model's ground state and spin waves (2 spins and 2 couplings per cell, supercells of some thousands of spins): 26 s on 16 vCPUs (AMD EPYC).", "Together these used 91 vCPU-minutes."]}}